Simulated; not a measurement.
{"material": "K(110) on Ta₂O₅(100) (B-type pentoxide structure)", "family": "metal films on ceramics with which they would react", "design": {"metal": "K(110)", "substrate": "Ta2O5(100)"}, "interface": "K(110) on Ta₂O₅(100) (B-type pentoxide structure)", "metal_structure": "bcc", "model": "A clean film on a clean face, at 0 K. It is strained to a common cell with at least six of its atoms to a layer, and never to a smaller one or a multiple of that, even where the two lattices match, so it usually meets the face at many different sites. The work of adhesion is the work to part them, or twice the metal's surface energy if that is less. The contact angle follows from it by the Young–Dupré equation.", "method": "r²SCAN+rVV10 with PAW at 450 eV, in the DFT code. The learned potential PET-MAD searched for the face's reconstruction and the film's placing, and DFT relaxed the lowest that it found, with the ceramic's lower half held and the film's outer layers rigid. There is no dipole correction. Each material's crystal and surface energy, and an insulator's band edges, were calculated once beforehand, and aren't among this design's timed runs.", "check_against_measurements": {"summary": "This method failed its check. On 45 pairs that would react, changes in the work of adhesion were 1.3 J/m² from those of liquid drops, mostly read at second hand, where 0.45 was allowed and predicting none gives 0.94. Under half of the large changes had the right sign. The drops' works were divided by 0.78, for temperature. A real drop lies on the products of its reaction, while this film lies on the unreacted crystal. The angle was not scored, and the height and any barrier are unchecked.", "properties": {}}, "known_limit": "The work to part is the strained film's, while the metal's surface energy is the unstrained one. The contact angle, the cap on the work of adhesion and any interface energy therefore mix the two, and may be biased where the strain changes the film's area by over 5%, as it does in this cell. The size of that bias wasn't calculated.", "warnings": ["To fit the cell, the film is strained by over 7% in one direction, far more than a thick film would hold. The work to part is that strained film's, while the metal's surface energy, which sets the contact angle and caps the work of adhesion, is the unstrained one.", "A barrier below about 1 eV may be no barrier at all, since r²SCAN's Fermi level stops near its own conduction edge, which lies up to 0.8 eV below HSE06's.", "There is no Hubbard U, and no spin unless the metal is a magnet, so electrons that pass to the oxide's cations are poorly described."], "caution": "Some of these results are doubtful; see the notes after them.", "work_of_adhesion_J_per_m2": 0.26, "work_to_part_J_per_m2": 0.84, "work_to_part_before_sides_relax_J_per_m2": 1.29, "work_to_part_by_PET_MAD_J_per_m2": 0.91, "given_back_as_sides_relax_J_per_m2": {"film": 0.12, "ceramic": 0.34}, "contact_angle_degrees": 0, "metal_surface_energy_J_per_m2": 0.13, "ceramic_surface_energy_mean_of_both_faces_J_per_m2": 1.26, "first_layer_above_highest_ceramic_atom_angstrom": 1.79, "first_layer_to_nearest_ceramic_atom": {"K–O": {"least_angstrom": 2.5, "mean_angstrom": 2.57, "film_atoms": 6, "film_atoms_near_the_least": 6, "near_means_within_angstrom": 0.35}, "K–Ta": {"least_angstrom": 3.58, "mean_angstrom": 3.61, "film_atoms": 6, "film_atoms_near_the_least": 6, "near_means_within_angstrom": 0.35}}, "in_the_top_angstrom_of_a_cell_of_the_bare_face": "4 O and 2 Ta", "area_angstrom2": 106.8, "film_principal_strains": [-0.0197, -0.086], "angle_as_laid_between_film_shortest_in_plane_bond_and_face_shortest_repeat_degrees": 56.6, "k_mesh": [5, 1, 1], "electron_barrier_with_HSE06_edges_eV": 0.38, "ceramic_HSE06_gap_on_its_mesh_eV": 4.79, "barrier_range_over_the_middle_atoms_eV": 0.3, "barrier_definition": "The bulk's HSE06 conduction edge, lined up on the electrostatic potential at the slab's middle atoms, less the slab's r²SCAN+rVV10 Fermi level. The range is the span of those atoms' line-ups. That span is between single sites of a thin, relaxed slab, and isn't the mean's error. In 173 test designs the innermost atoms alone moved the mean by at most about 0.25 eV.", "bulk_HSE06_and_r2SCAN_edges_seconds_on_16_CPUs": 100, "crystals": ["Ta₂O₅ is indexed in C2/c, with a = 12.782 Å, b = 4.846 Å, c = 5.512 Å, β = 104.2°, as DFT relaxed it. It started from the Crystallography Open Database's entry 1528678, of Nb2O5, which PET-MAD relaxed first."], "structure_relaxed_by_PET_MAD": {"cell_angstrom": [[4.846, 0.0, 0.0], [0.0, 22.049, 0.0], [0.0, 0.0, 36.043]], "elements": ["O", "O", "O", "O", "O", "O", "O", "O", "Ta", "Ta", "Ta", "Ta", "Ta", "Ta", "Ta", "Ta", "O", "O", "O", "O", "O", "O", "O", "O", "O", "O", "O", "O", "O", "O", "O", "O", "O", "O", "O", "O", "O", "O", "O", "O", "Ta", "Ta", "Ta", "Ta", "Ta", "Ta", "Ta", "Ta", "O", "O", "O", "O", "O", "O", "O", "O", "O", "O", "O", "O", "O", "O", "O", "O", "Ta", "Ta", "Ta", "Ta", "Ta", "Ta", "Ta", "Ta", "O", "O", "O", "O", "O", "O", "O", "O", "O", "O", "O", "O", "O", "O", "O", "O", "O", "O", "O", "O", "O", "O", "O", "O", "Ta", "Ta", "Ta", "Ta", "Ta", "Ta", "Ta", "Ta", "O", "O", "O", "O", "O", "O", "O", "O", "K", "K", "K", "K", "K", "K", "K", "K", "K", "K", "K", "K", "K", "K", "K", "K", "K", "K", "K", "K", "K", "K", "K", "K"], "positions_angstrom": [[0.146, 0.429, 5.5], [0.146, 5.942, 5.5], [0.146, 11.454, 5.5], [0.146, 16.966, 5.5], [4.702, 3.185, 5.5], [4.702, 8.697, 5.5], [4.702, 14.21, 5.5], [4.702, 19.722, 5.5], [1.08, 4.433, 6.303], [1.08, 9.945, 6.303], [1.08, 15.458, 6.303], [1.08, 20.97, 6.303], [3.768, 1.677, 6.302], [3.768, 7.189, 6.302], [3.768, 12.701, 6.302], [3.768, 18.213, 6.302], [2.29, 2.927, 6.341], [2.29, 8.439, 6.341], [2.29, 13.951, 6.341], [2.29, 19.464, 6.341], [2.558, 5.682, 6.339], [2.558, 11.194, 6.339], [2.558, 16.707, 6.339], [2.558, 0.17, 6.339], [0.487, 4.53, 8.094], [0.487, 10.042, 8.094], [0.487, 15.554, 8.094], [0.487, 21.066, 8.094], [4.358, 1.773, 8.094], [4.358, 7.285, 8.094], [4.358, 12.797, 8.094], [4.358, 18.31, 8.094], [2.701, 3.645, 9.439], [2.701, 9.157, 9.439], [2.701, 14.669, 9.439], [2.701, 20.181, 9.439], [2.145, 0.889, 9.439], [2.145, 6.401, 9.439], [2.145, 11.913, 9.439], [2.145, 17.425, 9.439], [3.649, 2.117, 9.828], [3.649, 7.629, 9.828], [3.649, 13.141, 9.828], [3.649, 18.653, 9.828], [1.196, 4.873, 9.827], [1.196, 10.385, 9.827], [1.196, 15.897, 9.827], [1.196, 21.409, 9.827], [4.496, 0.32, 10.637], [4.496, 5.832, 10.637], [4.496, 11.344, 10.637], [4.496, 16.856, 10.637], [0.35, 3.076, 10.637], [0.35, 8.588, 10.637], [0.35, 14.1, 10.637], [0.35, 19.612, 10.637], [2.772, 2.002, 11.804], [2.773, 7.51, 11.797], [2.772, 13.019, 11.785], [2.771, 18.534, 11.794], [2.072, 4.76, 11.804], [2.075, 10.266, 11.79], [2.077, 15.778, 11.787], [2.075, 21.296, 11.798], [3.644, 0.182, 12.508], [3.643, 5.703, 12.512], [3.645, 11.207, 12.497], [3.645, 16.713, 12.499], [1.199, 2.945, 12.512], [1.199, 8.457, 12.501], [1.2, 13.959, 12.496], [1.201, 19.472, 12.505], [4.561, 4.183, 12.989], [4.566, 9.693, 12.993], [4.574, 15.205, 12.99], [4.57, 20.72, 12.99], [0.279, 1.428, 12.988], [0.282, 6.938, 12.988], [0.278, 12.448, 12.993], [0.274, 17.963, 12.989], [1.887, 3.302, 14.357], [1.941, 8.816, 14.308], [1.966, 14.335, 14.287], [1.931, 19.836, 14.321], [2.945, 0.54, 14.346], [2.95, 6.064, 14.352], [2.893, 11.6, 14.291], [2.899, 17.079, 14.304], [0.063, 4.833, 16.267], [0.038, 10.344, 16.107], [0.1, 15.883, 16.122], [0.144, 21.418, 16.2], [4.751, 2.096, 16.27], [4.815, 7.582, 16.228], [4.76, 13.147, 16.141], [4.733, 18.657, 16.122], [1.333, 3.373, 16.108], [1.348, 8.926, 16.043], [1.369, 14.422, 16.022], [1.354, 19.889, 16.064], [3.519, 0.594, 16.091], [3.517, 6.156, 16.1], [3.497, 11.685, 16.024], [3.506, 17.152, 16.036], [2.336, 1.905, 17.005], [2.399, 7.512, 16.991], [2.34, 12.979, 16.938], [2.32, 18.426, 16.943], [2.48, 4.71, 17.011], [2.466, 10.257, 16.908], [2.531, 15.69, 16.94], [2.564, 21.166, 16.992], [3.536, 19.118, 19.167], [8.71, 14.259, 18.665], [3.666, 25.325, 18.85], [6.016, 22.395, 18.841], [3.776, 31.35, 18.835], [6.062, 28.257, 18.895], [6.062, 18.932, 23.035], [3.692, 15.356, 22.981], [6.09, 25.999, 22.869], [3.644, 22.437, 22.778], [6.147, 33.711, 22.21], [3.683, 29.76, 22.929], [3.683, 18.36, 26.794], [6.106, 14.686, 26.794], [3.683, 25.71, 26.794], [6.106, 22.035, 26.794], [3.683, 33.06, 26.794], [6.106, 29.385, 26.794], [6.106, 18.36, 30.543], [3.683, 14.686, 30.543], [6.106, 25.71, 30.543], [3.683, 22.035, 30.543], [6.106, 33.06, 30.543], [3.683, 29.385, 30.543]]}, "structure_relaxed_by_DFT": {"cell_angstrom": [[4.846, 0.0, 0.0], [0.0, 22.049, 0.0], [0.0, 0.0, 36.043]], "elements": ["O", "O", "O", "O", "O", "O", "O", "O", "Ta", "Ta", "Ta", "Ta", "Ta", "Ta", "Ta", "Ta", "O", "O", "O", "O", "O", "O", "O", "O", "O", "O", "O", "O", "O", "O", "O", "O", "O", "O", "O", "O", "O", "O", "O", "O", "Ta", "Ta", "Ta", "Ta", "Ta", "Ta", "Ta", "Ta", "O", "O", "O", "O", "O", "O", "O", "O", "O", "O", "O", "O", "O", "O", "O", "O", "Ta", "Ta", "Ta", "Ta", "Ta", "Ta", "Ta", "Ta", "O", "O", "O", "O", "O", "O", "O", "O", "O", "O", "O", "O", "O", "O", "O", "O", "O", "O", "O", "O", "O", "O", "O", "O", "Ta", "Ta", "Ta", "Ta", "Ta", "Ta", "Ta", "Ta", "O", "O", "O", "O", "O", "O", "O", "O", "K", "K", "K", "K", "K", "K", "K", "K", "K", "K", "K", "K", "K", "K", "K", "K", "K", "K", "K", "K", "K", "K", "K", "K"], "positions_angstrom": [[0.146, 0.429, 5.5], [0.146, 5.942, 5.5], [0.146, 11.454, 5.5], [0.146, 16.966, 5.5], [4.702, 3.185, 5.5], [4.702, 8.697, 5.5], [4.702, 14.21, 5.5], [4.702, 19.722, 5.5], [1.08, 4.433, 6.303], [1.08, 9.945, 6.303], [1.08, 15.458, 6.303], [1.08, 20.97, 6.303], [3.768, 1.677, 6.302], [3.768, 7.189, 6.302], [3.768, 12.701, 6.302], [3.768, 18.213, 6.302], [2.29, 2.927, 6.341], [2.29, 8.439, 6.341], [2.29, 13.951, 6.341], [2.29, 19.464, 6.341], [2.558, 5.682, 6.339], [2.558, 11.194, 6.339], [2.558, 16.707, 6.339], [2.558, 0.17, 6.339], [0.487, 4.53, 8.094], [0.487, 10.042, 8.094], [0.487, 15.554, 8.094], [0.487, 21.066, 8.094], [4.358, 1.773, 8.094], [4.358, 7.285, 8.094], [4.358, 12.797, 8.094], [4.358, 18.31, 8.094], [2.701, 3.645, 9.439], [2.701, 9.157, 9.439], [2.701, 14.669, 9.439], [2.701, 20.181, 9.439], [2.145, 0.889, 9.439], [2.145, 6.401, 9.439], [2.145, 11.913, 9.439], [2.145, 17.425, 9.439], [3.649, 2.117, 9.828], [3.649, 7.629, 9.828], [3.649, 13.141, 9.828], [3.649, 18.653, 9.828], [1.196, 4.873, 9.827], [1.196, 10.385, 9.827], [1.196, 15.897, 9.827], [1.196, 21.409, 9.827], [4.496, 0.32, 10.637], [4.496, 5.832, 10.637], [4.496, 11.344, 10.637], [4.496, 16.856, 10.637], [0.35, 3.076, 10.637], [0.35, 8.588, 10.637], [0.35, 14.1, 10.637], [0.35, 19.612, 10.637], [2.769, 2.035, 11.75], [2.772, 7.546, 11.747], [2.772, 13.056, 11.741], [2.769, 18.57, 11.745], [2.076, 4.792, 11.752], [2.076, 10.302, 11.745], [2.078, 15.812, 11.742], [2.078, 21.328, 11.748], [3.629, 0.248, 12.534], [3.63, 5.76, 12.533], [3.632, 11.269, 12.522], [3.634, 16.781, 12.521], [1.216, 3.004, 12.533], [1.214, 8.513, 12.521], [1.214, 14.023, 12.517], [1.214, 19.54, 12.526], [4.584, 4.235, 12.974], [4.584, 9.746, 12.972], [4.59, 15.258, 12.968], [4.59, 20.772, 12.97], [0.259, 1.48, 12.974], [0.264, 6.99, 12.974], [0.262, 12.501, 12.97], [0.257, 18.015, 12.97], [1.929, 3.302, 14.351], [1.957, 8.823, 14.316], [1.978, 14.332, 14.298], [1.945, 19.837, 14.329], [2.923, 0.532, 14.356], [2.922, 6.07, 14.352], [2.885, 11.596, 14.311], [2.888, 17.082, 14.316], [0.081, 4.858, 16.223], [0.047, 10.364, 16.109], [0.122, 15.918, 16.1], [0.154, 21.438, 16.227], [4.743, 2.116, 16.222], [4.81, 7.604, 16.234], [4.753, 13.17, 16.14], [4.699, 18.695, 16.165], [1.34, 3.378, 16.096], [1.352, 8.938, 16.052], [1.365, 14.428, 16.033], [1.349, 19.892, 16.071], [3.515, 0.598, 16.101], [3.514, 6.164, 16.096], [3.493, 11.694, 16.047], [3.499, 17.153, 16.05], [2.332, 1.915, 17.023], [2.395, 7.52, 17.013], [2.337, 12.993, 16.963], [2.288, 18.427, 16.953], [2.494, 4.72, 17.02], [2.47, 10.262, 16.94], [2.547, 15.696, 16.956], [2.568, 21.164, 17.025], [3.695, 19.398, 18.862], [8.652, 14.284, 18.737], [3.67, 25.338, 18.829], [6.043, 22.461, 18.841], [3.775, 31.266, 18.8], [6.025, 28.221, 18.817], [6.09, 18.792, 22.755], [3.659, 15.164, 22.962], [6.094, 26.082, 22.813], [3.66, 22.446, 22.8], [6.129, 33.518, 22.346], [3.662, 29.752, 22.883], [3.679, 18.37, 26.786], [6.102, 14.696, 26.786], [3.679, 25.72, 26.786], [6.102, 22.045, 26.786], [3.679, 33.07, 26.786], [6.102, 29.395, 26.786], [6.102, 18.37, 30.535], [3.679, 14.696, 30.535], [6.102, 25.72, 30.535], [3.679, 22.045, 30.535], [6.102, 33.07, 30.535], [3.679, 29.395, 30.535]]}, "work_of_adhesion_is_capped": "The calculated work to part is larger than the metal's own work of cohesion, so the work of adhesion is the latter. The work to part is the interface's, and a margin of under about 0.1 J/m² doesn't settle which would break first.", "notes_on_the_results": {"warnings": ["The first layer's atoms have moved sideways against one another by 1.3 Å in rms, so that layer has turned or rearranged under the rest of the film, and the results are for that structure. In PET-MAD this placing takes 0.91 J/m² to part, against a median of 0.90 for all 16.", "By PET-MAD's energies of known phases, these two would react, by 0.32 eV an atom. This is their contact before any new phase has grown."]}, "run_times": ["search of a film's placings with PET-MAD (136 atoms): 140 s on 16 vCPUs (AMD EPYC).", "r²SCAN+rVV10 relaxation of a slab, 5 runs (24 to 136 atoms): 56 to 630 s each on 16 vCPUs (Intel Xeon).", "r²SCAN+rVV10 levels of a slab (136 atoms): 129 s on 16 vCPUs (Intel Xeon)."]}